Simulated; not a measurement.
{"formula": "Bi2GeO5", "space_group": "Cmc2_1", "property": "spin–orbit splittings at the band edges", "method": {"name": "r²SCAN with spin–orbit coupling", "program": "dft", "known_error": "In our tests on 11 semiconductors with no atom heavier than tellurium, r²SCAN's split-off energies were typically 5% under the measured ones (in Carrier and Wei, arXiv:cond-mat/0403409), while its gaps are usually too narrow, and its spin splittings have had only one test against measurement (Sakano et al., arXiv:1205.3005)."}, "notes": ["The bands, and so the gap, were made self-consistent with spin–orbit coupling, with no atom moved.", "Coordinates of k are in the reciprocal axes of the conventional cell.", "The remaining notes are on the crystal's structure and ground state.", "With spin–orbit coupling a gap in r²SCAN is usually too narrow, so it needn't be nearer the real one than the gap without."], "caution": "The crystal's structure or ground state is in some doubt; see the notes after the results.", "structure": {"cell": {"a": 15.722, "b": 5.52, "c": 5.402}, "sites": [["Bi", "8b", 0.1684, 0.2194, 0], ["Ge", "4a", 0, 0.3138, 0.4577], ["O", "4a", 0, 0.4164, 0.7717], ["O", "8b", 0.0959, 0.1682, 0.4064], ["O", "8b", 0.2481, 0.0147, 0.7235]], "relaxed_in": "r²SCAN", "starting_structure": "a calculated one from the Materials Project"}, "values": {"r²SCAN_gap_without_the_coupling_eV": 3.01, "r²SCAN_gap_with_the_coupling_eV": 2.74, "valence_top_at": "near k = (0.02, 0, 0)", "conduction_bottom_at": "near k = (1, 0.01, 0)", "valence_spin_splitting_meV": 1, "valence_spin_splitting_coefficient_α_eV_Å": 0.09, "conduction_spin_splitting_meV": 4, "conduction_spin_splitting_coefficient_α_eV_Å": 0.16}, "measured": ["Measured on Bi2GeO5 (orthorhombic, Cmc21): optical gap 3.35 eV (powder, nanostructure, from absorption edge near 370 nm, nanosheet microflowers, UV-vis diffuse reflectance)."], "ground_state": {"method": "r²SCAN", "program": "dft", "energy_above_hull_meV_per_atom": 8, "magnetic_order": "none"}, "notes_on_the_results": {"notes": ["Without the coupling, neither edge is a threefold level that lies clear of the other bands, so no split-off energy is given.", "Spins at the valence edge: the band's two branches lie 1.5 meV apart. The edge lies 0.008 Å⁻¹ from Γ, where time reversal makes them meet, and under 1 meV higher than the band there. Near Γ they part by 2αk, with a linear coefficient α of 0.09 eV Å along [1 0 0] and next to nothing across it. The spins keep mostly to one axis, along [0 1 0]. Their component along it makes up 97% of their squared length, with each direction of k weighted by its splitting squared.", "Spins at the conduction edge: the band's two branches lie 3.9 meV apart. The edge lies 0.012 Å⁻¹ from the zone-boundary point k = (1, 0, 0), where time reversal makes them meet, and under 1 meV lower than the band there. Near that point they part by 2αk, with a linear coefficient α of 0.16 eV Å along [0 1 0], 0.08 along [1 0 0], and next to nothing at right angles to both. The spins turn the opposite way to k as k goes round the point, in Dresselhaus's pattern. Their component along any one axis makes up at most 75% of their squared length, with each direction of k weighted by its splitting squared.", "The remaining notes are on the crystal's structure and ground state.", "Learned potentials relaxed some other structures of this formula and put them higher, and DFT didn't calculate them, so one may still be lower.", "Without spin–orbit coupling, a wide gap in r²SCAN of an oxide of Bi is typically within about 10% of the measured edge of absorption."]}, "run_times": {"this_property": ["r²SCAN+SOC single point with band energies (16 atoms, 36 k-points, with a search for the band edges): 4.0 min on 16 vCPUs (AMD EPYC)."]}}